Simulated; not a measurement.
{"step": "H in the O vacancy + H on a nearby anion → the vacancy + H₂, in a cell of charge +2", "site": "a vacancy of O", "place": "1.9 Å into the amorphous Al₂O₃ from interface 2, amorphous InGa₃Zn₂O₈ over amorphous Al₂O₃", "stack": "amorphous Al₂O₃ on amorphous InGa₃Zn₂O₈", "series": ["the reactions of one O vacancy (at O73, a vacancy of O) in a stack of amorphous Al₂O₃ on amorphous InGa₃Zn₂O₈, by the reagent", "the step H in the O vacancy + H on a nearby anion → the vacancy + H₂, in a cell of charge +2, at the O vacancy of amorphous Al₂O₃ in a stack of amorphous Al₂O₃ on amorphous InGa₃Zn₂O₈, by its depth at interface 2, amorphous InGa₃Zn₂O₈ over amorphous Al₂O₃", "H in the O vacancy + H on a nearby anion → the vacancy + H₂, in a cell of charge +2, at the vacancy that O73 leaves in a stack of amorphous Al₂O₃ on amorphous InGa₃Zn₂O₈, and in stacks made from the same glass, by the channel's share of In among In and Ga"], "model": "The clean cell has 270 atoms and is 11.0 × 11.0 Å in the plane. It repeats 14 Å of amorphous InGa₃Zn₂O₈ and 11 Å of amorphous Al₂O₃, with no vacuum. The periodic stack has 14 Å of amorphous InGa₃Zn₂O₈ and 11 Å of amorphous Al₂O₃, with two abrupt interfaces and no hydrogen. Both glasses were melted and quenched together, with walls to keep their cations from mixing, on the learned potential NEP89, and then annealed on the learned potential PET-MAD, while a restraint kept the layers from polarising along the normal. This one was chosen from 8 that r²SCAN relaxed, by their energies, gaps, built-in fields and odd coordinations. It was quenched as InGaZnO₄, and Ga then replaced half of the In, evenly in depth and on the sites with fewer neighbours. r²SCAN aged it by keeping whichever of 1022 local disturbances lowered it, and relaxed its atoms and its period at a fixed area. The glass rearranged on that replacement, with atoms moving by up to 2.2 Å, so a site may have other neighbours than in the InGaZnO₄ stack. It is one model of many possible local structures.", "method": "Plane-wave PAW DFT in our DFT code, with waves that fade out about a cutoff of 510 eV and end at 561, the one k-point (¼, ¼, ¼) and 0.01 eV of Gaussian smearing. A model of springs sketched routes for this step, with its possible partners and the sides from which they meet. A learned potential followed those, and proposed 4 routes. The meta-GGA r²SCAN took a single point at each one's top, and relaxed the ends of each, with all atoms free in a fixed lattice. It ran a climbing-image nudged elastic band of five inner images on 3 of them, and the one with about the lowest top is given, with a preference for the named bonds and for low ends. The screened hybrid HSE06 then relaxed that route's ends and band again. The values in the double range-separated hybrid HISS are single points on HSE06's structures. A charge's periodic images are removed by this study's own solution of Komsa and Pasquarello's model for layered dielectrics. A band edge is the bulk's in the same functional, lined up by the potential in its layer. Every functional's start, top and end were solved with a search for lower electronic states. This is one step at one site of one model, and another mechanism can be lower. The energies have no vibrations, tunnelling or temperature.", "known_errors": "Against 10 measured activation energies of H₂'s reaction with dangling bonds and of the H's loss, with zero-point terms, HSE06 was 0.35 eV off on average (16% of their size). That missed our marks, but beat predicting no change between like cases. The others' mean misses were: HISS 0.36 eV (17%), r²SCAN 0.39 eV (18%). At the Si and Ge of a channel, its barriers counted from H₂ in the gas were on average 0.33 eV too low (21%), and its energies to free an H atom 0.48 eV too high (18%). Some of the measured barriers count from H₂ dissolved in the oxide, which could move that first error by 0.1 eV (6%) either way. Those are all in Si, SiGe, SiC or SiO₂, and no other material's, passivant's or step's energy was checked. In 162 cases drawn at random, a wider search from another seed found a top over 0.1 eV lower in r²SCAN for 11, by up to 1.05 eV (65% of its barrier). In 124 cases, VASP's r²SCAN barrier on the same structures differed by 0.01 eV on average (0.9%).", "conventions": "The reaction energy is the end's less the start's. Each is this route's own local minimum, with the reactants or the products side by side, and their lowest form can lie well under it. Atoms keep their numbers in the clean stack, but for added ones and the site's own H, which follow those, and z runs across the layers. Each near atom is given in one periodic image, so a bond may cross the cell's edge. An IAO charge is an atom's charge in our DFT code's intrinsic atomic orbitals. This thin cell's gap is wider than the bulk's, so it can hold a carrier on atoms that it would leave in a thick layer.", "bonds_in_HSE06": {"broken": ["In27–O252", "Zn49–O80", "O97–Al187", "Al160–H271", "Al162–O269", "Al165–O222", "O236–H272"], "formed": ["Zn49–O88", "O97–Al160", "Al165–O269", "H271–H272"]}, "barrier_eV": {"HSE06": 1.11, "HISS": 1.19, "r²SCAN": 1.04}, "reverse_barrier_eV": {"HSE06": 0.57, "HISS": 0.61, "r²SCAN": 0.58}, "reaction_energy_eV": {"HSE06": 0.54, "HISS": 0.58, "r²SCAN": 0.45}, "agreement_of_the_functionals": {"spread_of_the_barrier": "0.15 eV, or 14% of HSE06's barrier", "all_give_the_reaction_energy_one_sign": true}, "paths": {"HSE06": {"distance_along_it_angstrom": [0.0, 0.71, 1.52, 2.13, 2.86, 3.76, 4.55], "uncorrected_energy_eV": [0.0, 0.09, 0.26, 0.53, 1.15, 0.65, 0.57], "lengths_angstrom": {"In27–O252": [2.44, 2.54, 2.81, 3.01, 3.09, 3.11, 3.08], "Zn49–O80": [2.14, 2.61, 2.8, 2.84, 2.85, 2.87, 2.86], "Zn49–O88": [2.55, 2.16, 2.08, 2.07, 2.07, 2.06, 2.06], "O97–Al160": [3.46, 3.34, 2.99, 2.63, 2.14, 1.88, 1.87], "O97–Al187": [2.08, 2.2, 2.69, 2.91, 3.07, 3.05, 3.03], "Al160–H271": [1.58, 1.58, 1.59, 1.61, 1.83, 2.38, 2.79], "Al162–O269": [2.07, 2.33, 2.65, 2.75, 2.79, 2.8, 2.8], "Al165–O222": [2.08, 2.11, 2.26, 2.42, 2.51, 2.56, 2.57], "Al165–O269": [2.56, 2.28, 2.06, 1.99, 1.94, 1.92, 1.92], "Al166–H271": [2.91, 2.96, 3.04, 3.19, 3.27, 3.21, 3.08], "O194–H272": [1.91, 1.94, 2.07, 2.21, 2.28, 2.26, 2.38], "O236–H272": [0.96, 0.97, 0.97, 0.98, 1.32, 2.07, 2.42], "H271–H272": [2.21, 2.12, 1.85, 1.58, 0.95, 0.75, 0.74]}}, "r²SCAN": {"distance_along_it_angstrom": [0.0, 0.69, 1.36, 2.1, 2.78, 3.41, 4.04], "uncorrected_energy_eV": [0.0, 0.09, 0.32, 1.04, 0.73, 0.51, 0.47], "lengths_angstrom": {"In27–O252": [2.42, 2.45, 2.52, 2.54, 2.63, 2.83, 3.0], "Zn49–O80": [2.14, 2.15, 2.17, 2.17, 2.18, 2.32, 2.78], "Zn49–O88": [2.53, 2.53, 2.5, 2.5, 2.49, 2.36, 2.09], "O97–Al160": [3.46, 3.29, 3.01, 2.71, 2.09, 1.88, 1.87], "O97–Al187": [2.07, 2.26, 2.67, 2.78, 2.98, 3.03, 3.03], "Al160–H271": [1.58, 1.59, 1.6, 1.81, 2.26, 2.63, 2.84], "Al162–O269": [2.08, 2.45, 2.63, 2.67, 2.73, 2.79, 2.81], "Al165–O222": [2.07, 2.14, 2.27, 2.34, 2.47, 2.57, 2.58], "Al165–O269": [2.56, 2.18, 2.05, 2.01, 1.95, 1.92, 1.92], "Al166–H271": [2.9, 2.96, 3.04, 3.07, 3.14, 3.11, 3.02], "O194–H272": [1.92, 2.04, 2.22, 2.26, 2.26, 2.32, 2.43], "O236–H272": [0.97, 0.97, 0.99, 1.58, 1.98, 2.26, 2.44], "H271–H272": [2.21, 1.95, 1.51, 0.84, 0.76, 0.75, 0.74]}}}, "hydrogen's_vibrations_in_r²SCAN": {"moving_atoms_with_all_others_held": ["H271", "H272"], "harmonic_modes_per_cm": {"start": [518, 645, 804, 988, 1925, 3563], "top": ["198i", 581, 1047, 1170, 1452, 2866], "end": [199, 325, 385, 532, 599, 4359]}, "zero_point_energy_to_add_eV": {"barrier": {"H": -0.082, "D": -0.058}, "reverse_barrier": {"H": 0.044, "D": 0.031}, "reaction_energy": {"H": -0.127, "D": -0.09}}}, "rates": {"about": "Estimates as (kT/h) exp(−barrier/kT), with any zero-point term above, and with no entropy or tunnelling. They are for atoms that already lie as at that end, so the supply of a reactant isn't in them. A barrier under 0.15 eV has none, nor has a path with no top between its ends, or an end that is held or that lies over a dip. The isotope ratio is from the harmonic partition functions of the modes above. An error of 0.1 eV is a factor of 18 at 125 °C, and of 6 at 400 °C.", "forward at 125 °C": {"log10_per_second": {"HSE06": -0.1, "HISS": -1.1, "r²SCAN": 0.8}, "spread_in_decades": 1.9, "rate_over_that_with_D_for_every_moving_H": 2.4}, "forward at 400 °C": {"log10_per_second": {"HSE06": 5.5, "HISS": 4.9, "r²SCAN": 6.0}, "spread_in_decades": 1.1, "rate_over_that_with_D_for_every_moving_H": 1.9}, "reverse at 125 °C": {"log10_per_second": {"HSE06": 5.1, "HISS": 4.6, "r²SCAN": 5.0}, "spread_in_decades": 0.5, "rate_over_that_with_D_for_every_moving_H": 1.3}, "reverse at 400 °C": {"log10_per_second": {"HSE06": 8.6, "HISS": 8.3, "r²SCAN": 8.5}, "spread_in_decades": 0.3, "rate_over_that_with_D_for_every_moving_H": 1.6}}, "electrons_in_HSE06": {"gap of amorphous InGa₃Zn₂O₈, eV": 2.86, "start": {"iao_charges": {"H271": -0.22, "H272": 0.37, "Al160": 1.1, "Al166": 1.36, "O194": -0.9}}, "top": {"iao_charges": {"H271": -0.2, "H272": 0.24, "Al160": 1.29, "Al166": 1.36, "O194": -0.91}}, "end": {"iao_charges": {"H271": 0.04, "H272": 0.01, "Al160": 1.35, "Al166": 1.36, "O194": -0.9}}}, "ends_in_HSE06": {"start": [{"atom": "H271", "bonds_angstrom": {"Al160": 1.578}}, {"atom": "H272", "bonds_angstrom": {"O236": 0.964}}, {"atom": "Al160", "bonds_angstrom": {"H271": 1.578, "O244": 1.77, "O89": 1.789, "O194": 1.792}, "bond_angles_degrees": [101.4, 106.6, 107.5, 111.9, 114.1, 115.4]}, {"atom": "Al166", "bonds_angstrom": {"O139": 1.72, "O209": 1.725, "O208": 1.762, "O108": 1.93}, "bond_angles_degrees": [86.6, 96.6, 110.7, 110.7, 125.3, 125.9]}, {"atom": "O194", "bonds_angstrom": {"Al160": 1.792, "Al177": 1.809, "Al181": 1.829}, "bond_angles_degrees": [112.5, 121.6, 125.4]}], "end": [{"atom": "H271", "bonds_angstrom": {"H272": 0.745}}, {"atom": "H272", "bonds_angstrom": {"H271": 0.745}}, {"atom": "Al160", "bonds_angstrom": {"O244": 1.771, "O194": 1.773, "O89": 1.839, "O97": 1.868}, "bond_angles_degrees": [86.8, 92.9, 102.2, 109.4, 128.6, 128.8]}, {"atom": "Al166", "bonds_angstrom": {"O139": 1.721, "O209": 1.724, "O208": 1.759, "O108": 1.932}, "bond_angles_degrees": [87.8, 99.9, 107.7, 109.4, 119.6, 131.4]}, {"atom": "O194", "bonds_angstrom": {"Al160": 1.773, "Al177": 1.801, "Al181": 1.812}, "bond_angles_degrees": [100.0, 117.9, 141.4]}]}, "near_atoms_in_HSE06_angstrom": {"start": {"H272": [0.37, 0.69, -0.06], "H271": [-1.04, -0.84, 0.71], "O236": [0.23, 1.34, -0.77], "Al151": [-1.35, 0.55, -1.86], "O194": [1.32, 0.01, 1.45], "Al160": [0.39, -1.45, 0.99], "O217": [-0.19, -0.75, -2.31], "O139": [-2.51, 0.94, -0.51], "Al181": [0.37, 1.14, 2.53], "Al158": [1.55, 2.54, -0.57], "O244": [1.01, -2.34, -0.41], "O208": [-0.67, 2.26, 1.61], "Al166": [-2.24, 1.8, 0.95], "O255": [-1.79, -2.62, -1.04], "O135": [-0.72, 0.05, 3.35], "Al177": [3.07, 0.29, 1.09], "O267": [2.94, 1.9, 0.28], "O89": [0.44, -2.58, 2.38], "O222": [3.58, -1.21, 0.35], "O114": [1.62, 2.22, 3.09], "O209": [-3.28, 1.22, 2.21], "Al185": [-0.66, 4.05, 1.05], "Ga5": [-0.73, -1.86, 3.87], "O108": [-2.31, 3.57, 0.18], "O97": [3.07, -3.58, 1.47], "Al165": [2.71, -2.96, -0.35], "Al142": [-4.47, 0.91, -0.93], "O214": [4.07, 0.54, 2.52], "Al162": [4.86, -1.38, -0.93], "Ga9": [2.13, -3.22, 3.15], "Al187": [2.43, 5.48, 1.07], "In27": [-3.73, -3.23, 3.3], "O269": [5.25, -3.22, -0.07], "O80": [-4.71, 0.52, 3.99], "O252": [5.35, -4.57, 2.62], "Zn49": [-4.83, 2.51, 4.79], "O88": [5.08, 4.82, 4.65]}, "top, those over 0.1 Å from the start": {"H272": [0.0, 0.0, 0.0], "H271": [-0.32, -0.79, 0.4], "O236": [0.15, 1.12, -0.69], "O194": [1.55, -0.06, 1.67], "Al160": [1.16, -1.67, 1.02], "Al158": [1.41, 2.31, -0.57], "O244": [1.22, -2.5, -0.54], "Al177": [3.19, 0.39, 1.13], "O222": [3.67, -0.97, 0.24], "O209": [-3.28, 1.35, 2.24], "O97": [2.79, -2.98, 1.51], "Al165": [2.92, -3.27, -0.46], "Al162": [4.74, -1.12, -1.1], "Ga9": [2.07, -3.3, 3.26], "Al187": [2.27, 5.04, 1.0], "O269": [4.76, -3.68, 0.0], "O80": [-4.68, 0.37, 3.92], "O252": [4.66, -4.65, 2.7], "Zn49": [-4.87, 3.04, 4.89], "O88": [5.05, 4.8, 4.76]}, "end, those over 0.1 Å from the start": {"H272": [-0.65, -0.54, 0.56], "H271": [-1.13, -1.06, 0.78], "O236": [0.03, 1.36, -0.78], "Al151": [-1.28, 0.59, -1.78], "O194": [1.46, -0.06, 1.56], "Al160": [1.55, -1.77, 1.09], "O139": [-2.61, 0.9, -0.48], "Al158": [1.38, 2.37, -0.62], "O244": [1.25, -2.51, -0.49], "Al177": [3.12, 0.47, 1.1], "O267": [2.88, 1.95, 0.2], "O222": [3.53, -0.97, 0.25], "O209": [-3.28, 1.33, 2.22], "Ga5": [-0.65, -1.77, 3.75], "O97": [2.84, -3.04, 1.54], "Al165": [2.95, -3.35, -0.54], "Al162": [4.69, -1.1, -1.07], "Ga9": [2.03, -3.4, 3.33], "Al187": [2.28, 5.03, 1.0], "O269": [4.76, -3.7, -0.01], "O80": [-4.69, 0.34, 3.88], "O252": [4.72, -4.69, 2.71], "Zn49": [-4.86, 3.01, 4.89], "O88": [5.07, 4.77, 4.76]}}, "other_routes_in_r²SCAN": ["Its top lies 0.05 eV under the given one's.", "Its top lies 0.17 eV over the given one's."], "run_times": ["r²SCAN relaxation in our DFT code (270 atoms): 85 s on 16 vCPUs (AMD EPYC).", "r²SCAN single point with a search for lower states in our DFT code, 4 runs (270 to 271 atoms): 133 to 279 s each on 16 vCPUs (AMD EPYC, Intel Xeon).", "sketches of the reaction's routes from a model of springs: 5 s on 2 vCPUs (AMD EPYC).", "searches for saddles and their ends with a learned potential, and not DFT (271 atoms): 66 s on one shared H100.", "r²SCAN single point in our DFT code, 4 runs (271 atoms): 44 to 87 s each on 16 vCPUs (AMD EPYC, Intel Xeon).", "r²SCAN relaxation of a reaction's end in our DFT code, 8 runs (271 atoms): 83 to 366 s each on 16 vCPUs (AMD EPYC, Intel Xeon).", "r²SCAN elastic band in our DFT code, 3 runs (271 atoms): 788 to 1,647 s each on 16 vCPUs (AMD EPYC, Intel Xeon).", "HSE06 relaxation in our DFT code (270 atoms): 25 s on one H200.", "HSE06 single point with a search for lower states in our DFT code (270 atoms): 588 s on 32 vCPUs (AMD EPYC).", "HSE06 relaxation of a reaction's end in our DFT code, 2 runs (271 atoms): 20 to 21 s each on one H200.", "HSE06 elastic band in our DFT code (271 atoms): 108 s on one H200.", "HSE06 single point with a search for lower states in our DFT code, 3 runs (271 atoms): 34 to 40 s each on one H200.", "HISS single point with a search for lower states in our DFT code, 3 runs (271 atoms): 49 to 55 s each on one H200.", "HISS single point with a search for lower states in our DFT code (270 atoms): 559 s on 32 vCPUs (AMD EPYC).", "r²SCAN displacements of hydrogen in our DFT code, 3 runs (271 atoms): 245 to 299 s each on 16 vCPUs (AMD EPYC)."]}